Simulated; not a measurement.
{"formula": "Pd4InAl3", "space_group": "R3", "property": "electric field gradients and quadrupole couplings", "method": {"name": "r²SCAN", "program": "our DFT code", "known_error": "In our tests on 74 crystals, 83 quadrupole couplings of various elements lay typically 10% from the measured ones, and within 25% four times in five, though small ones can be far off."}, "notes": ["The gradients are for atoms at rest. Vzz is the tensor's principal value of largest size. A coupling is the size of eQVzz/h, for the isotope's tabulated quadrupole moment Q (Stone, IAEA, INDC(NDS)-0833, 2021). A site's number counts its element's sites in the structure's order.", "Spin–orbit coupling is left out, which can move the gradients at and beside In. In our tests it moved some heavy elements' by next to nothing, and Bi's in Bi₂Se₃ by over half."], "caution": "Some of these results are doubtful; see the notes after them.", "structure": {"cell": {"a": 6.976, "c": 8.721}, "sites": [["Pd", "3a", 0, 0, 0], ["Pd", "9b", 0.0187, 0.7596, 0.4573], ["In", "3a", 0, 0, 0.6918], ["Al", "9b", 0.1082, 0.3987, 0.8972]], "relaxed_in": "r²SCAN", "starting_structure": "a calculated one from the Open Quantum Materials Database"}, "values": {"sites": {"Pd1": {"Vzz_1e21_V_per_m2": 1.31, "asymmetry": 0.0, "isotope": "105Pd", "quadrupole_coupling_size_MHz": 20.9, "highest_NQR_line_MHz": 6.27}, "Pd2": {"Vzz_1e21_V_per_m2": -1.74, "asymmetry": 0.27, "isotope": "105Pd", "quadrupole_coupling_size_MHz": 27.8, "highest_NQR_line_MHz": 8.22}, "In": {"Vzz_1e21_V_per_m2": -7.5, "asymmetry": 0.0, "isotope": "115In", "quadrupole_coupling_size_MHz": 140, "highest_NQR_line_MHz": 23.3}, "Al": {"Vzz_1e21_V_per_m2": -1.99, "asymmetry": 0.26, "Vzz_axis": "towards a neighbouring Pd", "isotope": "27Al", "quadrupole_coupling_size_MHz": 7.06, "highest_NQR_line_MHz": 2.09}}}, "ground_state": {"method": "r²SCAN", "program": "our DFT code", "energy_above_hull_meV_per_atom": 44, "magnetic_order": "none"}, "notes_on_the_results": {"notes": ["By Löwdin's projections, Al's p orbital along the axis of Vzz holds 0.81 electrons, and the two across it 0.69 each on average. These counts move charge from anions to cations, so they compare only between sites with like neighbours, and to about 0.03 electron. In our tests an imbalance of under 0.2 electron followed the gradient poorly.", "The gradient at Pd1 and Pd2 is what is left of large parts that cancel. In our repeats of gradients over 0.3 × 10²¹ V/m² that passed our other checks, our DFT code's and VASP's sizes differed by over a quarter at 3 of 36 sites of Pd and 12 of 55 of Pt.", "At Pd1, Pd2 and In, a coarser mesh of k-points may change the gradient by up to a quarter, or by 0.04 × 10²¹ V/m² where it is small."]}, "run_times": {"this_property": ["Our DFT code, r²SCAN single point with electric field gradients, 2 runs (8 atoms): 20 s (1,458 k-points) and 36 s (3,456 k-points) on 16 vCPUs (AMD EPYC).", "Our DFT code, r²SCAN single point (8 atoms, 686 k-points): 34 s on 4 vCPUs (AMD EPYC).", "Together these used 17 vCPU-minutes."]}}